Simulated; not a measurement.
{"material": "amorphous Al₆₂Ba₃₈ oxynitride with 35% N", "family": "amorphous high-κ oxides", "design": {"base": "Al", "second": "Ba", "second_percent": 38, "third": null, "third_percent": 0, "fourth": null, "fourth_percent": 0, "nitrogen": 35}, "nominal_atomic_percent": {"Al": 29.32, "Ba": 17.97, "N": 18.45, "O": 34.27}, "method": "One cell of this glass, which learned potentials quenched from the melt and DFT then relaxed. One cell's values scatter about the glass's. Springs kept the hot anions from pairing. So fast a quench leaves more disorder than a real glass has, and the composition may really crystallise or unmix. VASP then calculated the cells in r²SCAN+rVV10 at one k-point, without spin. A cell counts as relaxed if no force is over 0.15 eV/Å. A learned potential proposes how the ions follow a strain or a field, and directions in which it slides are pinned. That can leave one cell's modulus a fifth too high. The moduli are Voigt's averages, an upper bound. Neighbours are counted within 1.32 times the cation's usual distance to its three nearest anions, and their means are over the cations. The mean bond length averages each kind of bond's median. The formation energy is from the elements' crystals and molecules, whose runs had their own cutoff and k-meshes, with no correction. The electrons' responses are plain r²SCAN's. The spectrum is of independent electrons on a finer mesh, with the empty bands raised by HSE06's shift. Tauc's line is fitted where α is 30,000 to 200,000 per cm, and no gap is given where it ends well below the cells' lowest transitions. The index is at 633 nm, from ε∞ in a finite field, with that spectrum's dispersion.", "check_against_measurements": {"summary": "Against measurements on dense films and bulk glasses of oxides and oxynitrides, this method's mean error, and its root-mean-square error in a change, were: density 1% low and 5% (45 cases); Young's modulus 18% low and 21% (29 cases); index 1% high and 3% (34 cases); dielectric constant κ 3% low and 37% (76 cases); Tauc gap 13% low and 23% (31 cases, and 1 with no value). Over amorphous materials of all sorts, they were 1% high and 2% for 50 bond lengths, and 1% high and 13% for 53 coordination numbers. No formation energy or thermal conductivity was compared.", "properties": {"density": {"bar": "met", "least_change_taken_as_resolved": "12%"}, "Young's modulus": {"bar": "missed, with an error in a change of 21% (23% among films), against a bar of 11% and 64% for predicting no change", "least_change_taken_as_resolved": "26%"}, "refractive index": {"bar": "missed, with an error in a change of 4.1% among films, against a bar of 3.5% and 19% for predicting no change", "least_change_taken_as_resolved": "7%"}, "dielectric constant κ": {"bar": "missed, with an error in a change of 37% (45% among films), against a bar of 15% and 90% for predicting no change", "least_change_taken_as_resolved": "57%"}, "Tauc gap": {"bar": "missed, with an error in a change of 23%, against a bar of 9% and 39% for predicting no change", "least_change_taken_as_resolved": "26%"}, "mean bond length": {"bar": "missed, with an error in a change of 2.7% among films, against a bar of 2% and 22% for predicting no change", "least_change_taken_as_resolved": "4%"}, "mean coordination number": {"bar": "missed, with an error in a change of 13% (15% among films), against a bar of 10% and 69% for predicting no change", "least_change_taken_as_resolved": "17%"}}}, "atoms_in_the_cell": {"Al": 28, "Ba": 18, "N": 18, "O": 33}, "density_g_per_cm3": 4.327, "youngs_modulus_gpa": 82.12, "mean_coordination": 5.174, "mean_bond_length_angstrom": 2.367, "formation_energy_ev_per_atom": -2.449, "static_dielectric_constant": 12.53, "refractive_index": 1.919, "tauc_gap_ev": 3.613, "bulk_modulus_gpa": 74.43, "shear_modulus_gpa": 31.198, "electronic_dielectric_constant": 3.545, "hse06_gap_between_levels_at_gamma_ev": 3.038, "failures": [], "structure_from_the_learned_potential": {"cubic_cell_side_angstrom": 11.565, "positions_angstrom": {"Al": [[7.846, 1.749, 2.571], [5.566, 0.471, 9.458], [6.25, 7.688, 0.904], [0.507, 8.714, 6.728], [4.176, 2.58, 9.679], [3.967, 5.769, 4.921], [3.735, 5.267, 11.474], [6.387, 6.32, 7.1], [6.479, 9.726, 9.261], [1.221, 6.289, 6.464], [4.801, 3.353, 2.683], [8.093, 1.384, 5.544], [11.419, 11.131, 11.465], [7.779, 7.13, 10.415], [6.792, 2.637, 7.343], [10.241, 1.895, 11.46], [5.842, 5.091, 9.26], [4.796, 7.598, 10.144], [7.297, 9.818, 6.168], [8.024, 10.279, 3.771], [5.637, 8.038, 3.623], [2.159, 8.452, 3.99], [4.503, 6.24, 2.161], [2.639, 2.537, 3.893], [8.887, 8.136, 7.79], [11.029, 8.811, 2.296], [10.124, 10.166, 5.348], [1.728, 11.203, 5.416]], "Ba": [[3.683, 3.067, 6.743], [10.809, 0.598, 2.925], [7.255, 4.431, 4.43], [9.799, 7.006, 4.738], [3.34, 9.529, 0.805], [2.432, 11.425, 8.909], [9.274, 4.633, 8.347], [9.306, 0.015, 8.27], [9.307, 5.151, 1.259], [8.142, 10.26, 0.525], [11.023, 3.148, 5.185], [0.738, 7.823, 10.396], [3.71, 8.373, 7.214], [6.883, 2.775, 11.304], [0.991, 4.289, 9.293], [2.294, 2.419, 0.597], [1.17, 5.653, 2.571], [4.994, 0.107, 4.025]], "N": [[7.485, 9.327, 7.84], [7.465, 11.55, 2.632], [4.586, 6.869, 0.374], [10.252, 9.006, 6.831], [5.345, 6.717, 8.581], [0.994, 7.658, 5.204], [3.706, 7.222, 3.591], [2.456, 2.436, 9.16], [8.612, 2.333, 7.089], [4.663, 4.214, 10.327], [9.779, 9.487, 3.621], [3.983, 4.047, 4.228], [5.609, 2.043, 8.571], [2.43, 1.32, 5.245], [8.453, 11.108, 5.535], [6.402, 8.472, 10.601], [6.608, 9.215, 4.637], [6.545, 3.036, 2.33]], "O": [[1.12, 7.443, 7.875], [10.039, 0.313, 10.622], [3.27, 8.426, 9.955], [4.004, 4.607, 1.597], [3.743, 1.9, 2.588], [7.095, 11.318, 9.951], [7.944, 7.208, 0.624], [6.486, 4.482, 7.576], [5.671, 8.961, 2.016], [0.178, 1.173, 0.618], [10.327, 3.37, 10.567], [9.21, 7.499, 9.43], [4.949, 10.527, 8.744], [1.17, 3.096, 3.095], [1.575, 10.142, 6.913], [5.528, 6.421, 5.566], [2.865, 5.712, 6.302], [6.362, 1.951, 5.697], [1.192, 10.352, 10.758], [10.732, 10.039, 1.051], [10.795, 7.134, 1.832], [1.972, 5.36, 11.437], [0.012, 5.056, 6.761], [7.403, 5.367, 10.136], [9.051, 2.04, 1.197], [11.503, 11.259, 5.192], [1.282, 8.799, 2.474], [6.181, 6.542, 2.691], [9.823, 4.812, 3.687], [4.515, 1.117, 10.775], [2.791, 10.035, 4.497], [8.801, 2.081, 4.079], [8.133, 6.695, 6.927]]}}, "structure_relaxed_by_dft": {"cubic_cell_side_angstrom": 11.543, "positions_angstrom": {"Al": [[7.827, 1.748, 2.57], [5.558, 0.464, 9.429], [6.235, 7.679, 0.917], [0.505, 8.689, 6.715], [4.153, 2.565, 9.648], [3.954, 5.746, 4.913], [3.723, 5.267, 11.449], [6.383, 6.287, 7.104], [6.482, 9.704, 9.243], [1.206, 6.275, 6.443], [4.777, 3.35, 2.664], [8.077, 1.376, 5.539], [11.404, 11.123, 11.439], [7.761, 7.12, 10.403], [6.795, 2.628, 7.341], [10.22, 1.906, 11.439], [5.832, 5.071, 9.264], [4.787, 7.597, 10.134], [7.284, 9.784, 6.168], [8.008, 10.26, 3.771], [5.604, 8.048, 3.599], [2.162, 8.427, 3.969], [4.479, 6.238, 2.153], [2.629, 2.526, 3.872], [8.888, 8.1, 7.777], [11.007, 8.799, 2.291], [10.106, 10.153, 5.336], [1.727, 11.17, 5.4]], "Ba": [[3.695, 3.037, 6.717], [10.799, 0.623, 2.923], [7.246, 4.412, 4.435], [9.771, 6.988, 4.705], [3.343, 9.58, 0.788], [2.452, 11.388, 8.876], [9.264, 4.626, 8.348], [9.294, 11.54, 8.254], [9.259, 5.132, 1.253], [8.138, 10.243, 0.539], [11.009, 3.126, 5.189], [0.744, 7.81, 10.411], [3.7, 8.335, 7.204], [6.855, 2.754, 11.298], [1.012, 4.317, 9.241], [2.267, 2.46, 0.562], [1.138, 5.627, 2.577], [4.983, 0.112, 3.992]], "N": [[7.505, 9.305, 7.839], [7.441, 11.528, 2.633], [4.581, 6.859, 0.368], [10.232, 8.985, 6.808], [5.351, 6.702, 8.588], [0.989, 7.639, 5.185], [3.704, 7.209, 3.601], [2.438, 2.434, 9.103], [8.61, 2.322, 7.079], [4.639, 4.191, 10.314], [9.764, 9.481, 3.611], [3.954, 4.03, 4.206], [5.606, 2.043, 8.565], [2.443, 1.307, 5.226], [8.428, 11.083, 5.526], [6.385, 8.468, 10.594], [6.597, 9.181, 4.638], [6.528, 3.04, 2.333]], "O": [[1.11, 7.418, 7.862], [10.02, 0.324, 10.597], [3.269, 8.436, 9.929], [3.986, 4.605, 1.587], [3.721, 1.901, 2.55], [7.085, 11.298, 9.943], [7.932, 7.219, 0.631], [6.494, 4.463, 7.589], [5.639, 8.969, 2.008], [0.178, 1.187, 0.621], [10.313, 3.401, 10.572], [9.197, 7.469, 9.42], [4.973, 10.505, 8.669], [1.149, 3.07, 3.088], [1.587, 10.1, 6.886], [5.512, 6.349, 5.583], [2.847, 5.684, 6.292], [6.35, 1.952, 5.697], [1.206, 10.346, 10.74], [10.723, 10.025, 1.044], [10.758, 7.117, 1.847], [1.961, 5.366, 11.412], [11.529, 5.052, 6.737], [7.385, 5.352, 10.15], [9.024, 2.029, 1.194], [11.479, 11.255, 5.197], [1.288, 8.769, 2.447], [6.161, 6.554, 2.669], [9.827, 4.784, 3.674], [4.475, 1.086, 10.733], [2.788, 10.011, 4.471], [8.773, 2.078, 4.076], [8.124, 6.67, 6.915]]}}, "run_times": ["melt and quench on the learned potential PET-MAD-S 1.6 (with VASP's single points, to correct its pressure), 6 runs (97 to 104 atoms): 5,938 to 6,591 s each on 4 vCPUs (AMD EPYC).", "r²SCAN+rVV10 relaxation in VASP, 6 runs (97 to 104 atoms): 393 to 1,399 s each on 16 vCPUs (AMD EPYC).", "r²SCAN response to a field in VASP, 4 runs (97 to 104 atoms): 1,141 to 2,497 s each on 16 vCPUs (AMD EPYC).", "r²SCAN+rVV10 force constants in VASP, 4 runs (97 to 104 atoms): 514 to 788 s each on 16 vCPUs (AMD EPYC, Intel Xeon).", "r²SCAN+rVV10 elastic constants in VASP, 6 runs (97 to 104 atoms): 823 to 1,585 s each on 16 vCPUs (AMD EPYC).", "HSE06 levels in VASP, 4 runs (97 to 104 atoms): 179 to 291 s each on 16 vCPUs (AMD EPYC).", "r²SCAN optical spectrum in VASP, 4 runs (97 to 104 atoms): 665 to 1,228 s each on 16 vCPUs (AMD EPYC, Intel Xeon)."]}